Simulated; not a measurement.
{"formula": "Ag2Al2Te3Se", "space_group": "C2", "property": "Seebeck coefficient against doping and temperature", "of": {"carriers": "electrons"}, "method": {"name": "Boltzmann equation at a constant relaxation time, on HSE06's bands with spin–orbit coupling, as our own script fitted them to its levels and r²SCAN's", "program": "The DFT code and BoltzTraP2 26.3.1"}, "notes": ["BoltzTraP2 interpolated the bands from 239 k-points that symmetry leaves distinct, and misses further points near the edges by about 1 meV.", "Each mass is that of one parabolic band with as many electrons and the same conductivity or Seebeck coefficient.", "The values without an axis are for grains of all orientations side by side. In so low a symmetry the axes are the conductivity's principal ones, which are found anew at each doping and temperature.", "While one sign of carrier conducts, the coefficient depends on how the relaxation time changes with energy, and not on its length. The second set of values has scattering in proportion to the density of states, which in doped crystals missed measurements by more, nearly always falling short, and sometimes had the wrong sign.", "Doping only moves the Fermi level in the static crystal's bands, which is crude at 10²¹ per cm³. Phonon drag and polarons are left out, and whether the crystal can be so doped or so heated isn't calculated.", "The remaining notes are on the crystal's structure and ground state.", "r²SCAN+rVV10 puts Cu's and Ag's filled d levels too high, so such a compound's gap is typically 0.6 to 1.1 eV too narrow, and can close.", "With spin–orbit coupling a gap in r²SCAN+rVV10 is usually too narrow, so it needn't be nearer the real one than the gap without."], "caution": "Some of these results are doubtful; see the notes after them.", "values": {"net_doping_per_cm3": [1e+18, 1e+19, 1e+20, 1e+21], "seebeck_coefficient_microvolt_per_K": {"300 K": [-258, -97, -26, null], "600 K": [-349, -167, -57, null], "900 K": [-408, -220, -94, null]}, "seebeck_coefficient_with_scattering_by_density_of_states_microvolt_per_K": {"300 K": [-208, -60, -4, null], "600 K": [-292, -115, -7, null], "900 K": [-344, -156, -17, null]}, "seebeck_coefficient_by_axis_microvolt_per_K": {"best conducting": {"300 K": [-258, -97, -26, null], "600 K": [-349, -167, -57, null], "900 K": [-408, -220, -94, null]}, "second": {"300 K": [-258, -97, -26, null], "600 K": [-348, -166, -58, null], "900 K": [-408, -219, -97, null]}, "third": {"300 K": [-258, -97, -26, null], "600 K": [-349, -167, -56, null], "900 K": [-409, -221, -92, null]}}, "conductivity_over_relaxation_time_1e18_per_ohm_m_s": {"300 K": [0.17, 1.6, 11, null], "600 K": [0.16, 1.5, 11, null], "900 K": [0.14, 1.4, 10, null]}, "conductivity_over_relaxation_time_by_axis_1e18_per_ohm_m_s": {"best conducting": {"300 K": [0.18, 1.7, 12, null], "600 K": [0.16, 1.6, 11, null], "900 K": [0.15, 1.4, 11, null]}, "second": {"300 K": [0.17, 1.5, 11, null], "600 K": [0.15, 1.4, 11, null], "900 K": [0.14, 1.3, 10, null]}, "third": {"300 K": [0.16, 1.5, 11, null], "600 K": [0.15, 1.4, 11, null], "900 K": [0.14, 1.3, 10, null]}}, "fermi_level_above_the_conduction_band_bottom_eV": {"300 K": [-0.01, 0.1, 0.4, null], "600 K": [-0.08, 0.07, 0.38, null], "900 K": [-0.17, 0.03, 0.35, null]}, "conductivity_mass_in_electron_masses": {"300 K": [0.17, 0.18, 0.25, null], "600 K": [0.18, 0.19, 0.26, null], "900 K": [0.2, 0.21, 0.27, null]}, "seebeck_mass_in_electron_masses": {"300 K": [0.16, 0.16, 0.19, null], "600 K": [0.16, 0.17, 0.21, null], "900 K": [0.17, 0.18, 0.24, null]}, "highest_power_factor_over_relaxation_time_1e10_W_per_m_K2_s": {"300 K": 1.6, "600 K": 4.9, "900 K": 14}, "doping_at_that_power_factor_per_cm3": {"300 K": 6e+18, "600 K": 2e+20, "900 K": 2e+20}, "seebeck_coefficient_at_that_power_factor_microvolt_per_K": {"300 K": -130, "600 K": -55, "900 K": -88}, "with_a_coefficient_of_at_least_100_microvolt_per_K": {"highest_power_factor_over_relaxation_time_1e10_W_per_m_K2_s": {"600 K": 4.2, "900 K": 8.7}, "doping_at_that_power_factor_per_cm3": {"600 K": 2e+19, "900 K": 8e+19}, "seebeck_coefficient_at_that_power_factor_microvolt_per_K": {"600 K": -136, "900 K": -100}}, "gap_of_these_bands_eV": 1.93}, "structure": {"cell": {"a": 13.175, "b": 6.289, "c": 6.218, "beta": 117.11}, "sites": [["Ag", "4c", 0.1188, 0, 0.8582], ["Al", "4c", 0.1205, 0.4774, 0.3822], ["Te", "2a", 0, 0.7102, 0], ["Te", "4c", 0.25, 0.7346, 0.7307], ["Se", "2b", 0, 0.27, 0.5]], "relaxed_in": "r²SCAN+rVV10", "starting_structure": "a calculated one from the Open Quantum Materials Database"}, "ground_state": {"method": "r²SCAN+rVV10", "program": "dft", "energy_above_hull_meV_per_atom": 15, "magnetic_order": "none"}, "notes_on_the_results": {"notes": ["The bands are r²SCAN's, corrected by a fit to HSE06's own levels at 41 k-points. Near the edges the fit misses a point that is left out of it by about 3 meV, on average.", "The bands have a gap of 1.93 eV, against a gap of 1.54 eV in r²SCAN with spin–orbit coupling.", "Within 0.3 eV of their bottom, the conduction bands have minima at Γ (one valley).", "A null Seebeck coefficient at one doping is where the Fermi level would lie over 0.5 eV beyond the gap, which wasn't calculated.", "The highest power factor is sought among the dopings of 10¹⁷ to 10²¹ per cm³ that give the coefficient the carriers' own sign, and leave the Fermi level within 0.5 eV of the gap. At 600 and 900 K it is still rising at one of those limits. At 600 and 900 K its coefficient is under 100 μV/K in size, so the carriers' own conduction of heat would leave a poor thermoelectric."], "on_the_method": {"known_error": "In our only tests with gaps over 1 eV in r²SCAN, on three oxides and TiCoSb, whose gaps reach 2.2 eV, it fell short of all 14 measured coefficients, typically by a third."}}, "run_times": {"this_property": ["r²SCAN single point, 2 runs (8 atoms): 12 s (48 k-points) and 15 s (180 k-points) on 4 vCPUs (AMD EPYC).", "r²SCAN single point with band energies, 2 runs (8 atoms, 48 k-points): 7 s (bands at 5 k-points) and 16 s (bands at 93 k-points) on 4 vCPUs (AMD EPYC).", "r²SCAN+SOC single point with band energies, 6 runs (8 atoms, 48 k-points): from 14 s (bands at 7 k-points) to 50 s (bands at 130 k-points) on 16 vCPUs (AMD EPYC), summing to 2.8 min.", "Gaussian-process model of a hybrid's correction to the bands, 3 runs: 1 s each on 4 vCPUs (Intel Xeon), summing to 3 s.", "HSE06+SOC single point with band energies, 2 runs (8 atoms, 16 k-points, light settings): 3.5 min (bands at 19 k-points) and 5.5 min (bands at 15 k-points) on 16 vCPUs (AMD EPYC).", "BoltzTraP2, band interpolation and Boltzmann transport (8 atoms, 16 bands, 239 irreducible k-points): 26 s on 4 vCPUs (Intel Xeon).", "BoltzTraP2, band interpolation and search for valleys (8 atoms, 16 bands, 239 irreducible k-points): 15 s on 4 vCPUs (Intel Xeon).", "Together these used 3.3 vCPU-hours."]}}